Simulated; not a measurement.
{"series": "Nb on C's site in 4H-SiC, at each charge, as a scatterer of heat", "what_changes": "the charge", "about": "These values are gathered from the members' own records, and the series may have further members that aren't given here. A pair of members is compared in the methods that have both. The methods disagree on it if two put it in opposite orders, each by more than any stated margin, and it's otherwise too close to tell if one is within that margin. Signs are counted likewise. A percentage is null where the mean size is within the margin. Agreement between methods doesn't show that they're right.", "quantities": [{"quantity": "the thermal resistivity that 1e20 defects per cm³ add at 300 K, in m K/kW", "methods_and_checks": ["Each value is from VASP's force constants in that method, our T-matrix for one defect, and phono3py's Boltzmann equation, with our own sum over the three lowest branches. HSE06 and PBEsol take part of their force constants from r²SCAN, so the three aren't independent. Scattering by free carriers is left out, and for dopants that give them the measured added resistivity is typically four times r²SCAN's. For other impurities r²SCAN's is typically off by a factor of 1.6, either way. Both missed our pass mark of 1.5. Defects nearly always lower the conductivity, so the tally of signs says little here."], "members": [{"member": "a charge of +2", "note": "It's at 2a (0, 0, 0.1874). In r²SCAN the guest has moved 1.0 Å off the site of the C that it replaces, so it isn't a plain substitution.", "r²SCAN": 5.7, "HSE06": 5.54, "PBEsol": 6.21}, {"member": "a charge of +1", "note": "It's at 2a (0, 0, 0.1874). In r²SCAN the guest has moved 1.0 Å off the site of the C that it replaces, so it isn't a plain substitution.", "r²SCAN": 5.87, "HSE06": 5.57, "PBEsol": 6.26}], "agreement": {"all methods": {"on_each_member's_sign": {"agree": 2, "disagree": 0}, "on_each_pair's_order": {"agree": 1, "disagree": 0}}, "HSE06 against r²SCAN": {"on_each_member's_sign": {"agree": 2, "disagree": 0}, "on_each_pair's_order": {"agree": 1, "disagree": 0}, "mean_difference": -0.23, "mean_absolute_difference_as_percent_of_the_mean_size": 4.0, "mean_absolute_difference_in_changes_between_members_as_percent_of_their_mean_size": 82.4}, "PBEsol against r²SCAN": {"on_each_member's_sign": {"agree": 2, "disagree": 0}, "on_each_pair's_order": {"agree": 1, "disagree": 0}, "mean_difference": 0.45, "mean_absolute_difference_as_percent_of_the_mean_size": 7.8, "mean_absolute_difference_in_changes_between_members_as_percent_of_their_mean_size": 70.6}}}, {"quantity": "the fall in the conductivity, as a mean over directions, at 300 K with 1e20 defects per cm³, in per cent", "methods_and_checks": ["Each value is from VASP's force constants in that method, our T-matrix for one defect, and phono3py's Boltzmann equation, with our own sum over the three lowest branches. HSE06 and PBEsol take part of their force constants from r²SCAN, so the three aren't independent. Scattering by free carriers is left out, and for dopants that give them the measured added resistivity is typically four times r²SCAN's. For other impurities r²SCAN's is typically off by a factor of 1.6, either way. Both missed our pass mark of 1.5. Defects nearly always lower the conductivity, so the tally of signs says little here."], "members": [{"member": "a charge of +2", "note": "It's at 2a (0, 0, 0.1874). In r²SCAN the guest has moved 1.0 Å off the site of the C that it replaces, so it isn't a plain substitution.", "r²SCAN": 70.1, "HSE06": 71.5, "PBEsol": 72.0}, {"member": "a charge of +1", "note": "It's at 2a (0, 0, 0.1874). In r²SCAN the guest has moved 1.0 Å off the site of the C that it replaces, so it isn't a plain substitution.", "r²SCAN": 70.7, "HSE06": 71.6, "PBEsol": 72.2}], "agreement": {"margin": 1.0, "all methods": {"on_each_member's_sign": {"agree": 2, "disagree": 0}, "on_each_pair's_order": {"agree": 0, "disagree": 0, "too_close_to_tell": 1}}, "HSE06 against r²SCAN": {"on_each_member's_sign": {"agree": 2, "disagree": 0}, "on_each_pair's_order": {"agree": 0, "disagree": 0, "too_close_to_tell": 1}, "mean_difference": 1.15, "mean_absolute_difference_as_percent_of_the_mean_size": 1.6, "mean_absolute_difference_in_changes_between_members_as_percent_of_their_mean_size": null}, "PBEsol against r²SCAN": {"on_each_member's_sign": {"agree": 2, "disagree": 0}, "on_each_pair's_order": {"agree": 0, "disagree": 0, "too_close_to_tell": 1}, "mean_difference": 1.7, "mean_absolute_difference_as_percent_of_the_mean_size": 2.4, "mean_absolute_difference_in_changes_between_members_as_percent_of_their_mean_size": null}}}, {"quantity": "the guest's mean stiffness against being moved alone, as a change in per cent from that of the atom that it replaces", "methods_and_checks": ["Each value is from VASP's force constants in that method, our T-matrix for one defect, and phono3py's Boltzmann equation, with our own sum over the three lowest branches. HSE06 and PBEsol take part of their force constants from r²SCAN, so the three aren't independent. Scattering by free carriers is left out, and for dopants that give them the measured added resistivity is typically four times r²SCAN's. For other impurities r²SCAN's is typically off by a factor of 1.6, either way. Both missed our pass mark of 1.5."], "members": [{"member": "a charge of +2", "note": "It's at 2a (0, 0, 0.1874). In r²SCAN the guest has moved 1.0 Å off the site of the C that it replaces, so it isn't a plain substitution.", "r²SCAN": -4.0, "HSE06": -5.0, "PBEsol": -5.0}, {"member": "a charge of +1", "note": "It's at 2a (0, 0, 0.1874). In r²SCAN the guest has moved 1.0 Å off the site of the C that it replaces, so it isn't a plain substitution.", "r²SCAN": 15.0, "HSE06": 14.0, "PBEsol": 14.0}], "agreement": {"margin": 2.0, "all methods": {"on_each_member's_sign": {"agree": 2, "disagree": 0}, "on_each_pair's_order": {"agree": 1, "disagree": 0}}, "HSE06 against r²SCAN": {"on_each_member's_sign": {"agree": 2, "disagree": 0}, "on_each_pair's_order": {"agree": 1, "disagree": 0}, "mean_difference": -1.0, "mean_absolute_difference_as_percent_of_the_mean_size": 10.5, "mean_absolute_difference_in_changes_between_members_as_percent_of_their_mean_size": 0.0}, "PBEsol against r²SCAN": {"on_each_member's_sign": {"agree": 2, "disagree": 0}, "on_each_pair's_order": {"agree": 1, "disagree": 0}, "mean_difference": -1.0, "mean_absolute_difference_as_percent_of_the_mean_size": 10.5, "mean_absolute_difference_in_changes_between_members_as_percent_of_their_mean_size": 0.0}}}]}